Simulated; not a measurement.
{"property": "migration barrier, by several methods", "host": "ZnS", "host_structure": "zinc-blende", "defect": "interstitial Al", "charge": 1, "unpaired_electrons": 0, "definition": "The highest point of the lowest path that was found on which the guest can travel without end in at least one direction, counted from the defect's lowest form (a form is a relaxed local minimum), at a fixed charge and spin. As for diffusion in equilibrium, the path needn't pass through that form, though a guest that starts there has to get out of it first. The guest may take a host atom's site while that atom stays beside it (within 3.3 Å for the lowest form, unless the path has a lower one, and about 4.7 Å on the way, or 0.3 Å more in the larger cell). It leaves out the energy to form the defect, and any trapping at others. That path is r²SCAN's, for travel in all three dimensions. A rough first look in r²SCAN tried the charges +3 and +1. This one was taken as the lowest of those over part of the gap. It needn't be the stable one at a given Fermi level.", "in_every_method": "The structures are r²SCAN's, in fixed supercells on the host's r²SCAN lattice, and the other methods' values are at those. A method shares the doubts of those that it builds on. There is no zero-point, thermal or spin–orbit term, and the two functionals have no added dispersion term. The values are for supercells with no spin polarisation, and a state with opposite moments on two parts of the defect can be lower. A charged cell has a uniform background, and no correction, which would nearly cancel in a barrier.", "check_against_measurements": "Only the two functionals were set against measurements of anything like this defect. The search can miss a lower form or path, which no later method would mend, and a measured barrier can include trapping or be along a harder direction.", "methods": [{"method": "r²SCAN", "program": "dft", "how": "Plane-wave PAW DFT, on the host's r²SCAN lattice, with the supercell fixed and all atoms free. Forms were relaxed from many starts and joined by climbing-image elastic bands, in r²SCAN at 420 eV, in 64 sites with 2×2×2 k-points. The search then went on from its low forms and hops in 216 sites with one mean-value k-point. In all it took 127 relaxations and 112 bands in r²SCAN. r²SCAN's barrier is from single points on the deciding structures, at 520 eV with 2×2×2 k-points. Those runs were made earlier, and aren't among the times below.", "known_error": "It missed 10 loosely measured barriers of interstitials, most in nitrides, by 0.43 eV on average (at worst 1.15 too low).", "barrier_eV": 0.95}, {"method": "HSE06", "program": "dft", "how": "r²SCAN's value, plus the change from r²SCAN to HSE06 in self-consistent single points, in 64 sites at 520 eV with 2×2×2 k-points.", "known_error": "With its own structures it did about as well as r²SCAN on those.", "barrier_eV": 0.77}, {"method": "RPA+ on r²SCAN's orbitals", "program": "dft", "how": "r²SCAN's value, plus the change from r²SCAN to exact exchange with random-phase correlation and a local short-range correction, evaluated once on r²SCAN's orbitals. That is for the whole cell of 64 sites at 500 eV, without the cores' correlation, at the one k-point (½, ½, 0).", "known_error": "It wasn't checked on this sort of defect, and was no nearer than r²SCAN to other guests' measured barriers. Another k-point moved its change by up to 0.24 eV in a test with a small gap, and by 0.03 or less in four others.", "barrier_eV": 0.91, "each_run_with_its_scf": ["17.4 minutes on 32 vCPUs, with 18 GiB", "18.0 minutes on 32 vCPUs, with 18 GiB"]}, {"method": "RPA+ on HSE06's orbitals", "program": "dft", "how": "HSE06's value, plus the change from HSE06 to exact exchange with random-phase correlation and a local short-range correction, evaluated once on HSE06's orbitals. That is for the whole cell of 64 sites at 500 eV, without the cores' correlation, at the one k-point (½, ½, 0).", "known_error": "It wasn't checked on this sort of defect, and was no nearer than r²SCAN to other guests' measured barriers. Other k-points moved its change by up to 0.05 eV in five hops in Si and Ge.", "barrier_eV": 0.89, "each_run_with_its_scf": ["21.1 minutes on 32 vCPUs, with 24 GiB", "19.2 minutes on 32 vCPUs, with 24 GiB"]}, {"method": "CCSD(T) embedded in RPA+", "program": "dft", "how": "The value in RPA+ on HSE06's orbitals, plus the change when coupled cluster with singles, doubles and perturbative triples replaces it for a region around the defect, in the same cell and at the same k-point. It keeps about 8 to 11 virtual natural orbitals for each occupied one, with an MP2 correction for more. The rest of the crystal stays in RPA+.", "known_error": "It wasn't checked on this sort of defect, and was no nearer than r²SCAN to other guests' measured barriers. A larger region or more virtual orbitals moved it by up to 0.03 eV in five simple closed-shell hops.", "why_null": "It wasn't run, since a region of whole shells, with all the nearest neighbours of the atoms that change, would have over about 48 occupied orbitals, the limit that was set for these machines' memory.", "barrier_eV": null}], "structures": {"about": "r²SCAN's places in the smaller cell, in Å, of the atoms near the change, at the minimum and then at the saddle, where like atoms are paired by nearness. The saddle needn't lie beside the minimum, so the arrows needn't show a single hop, and an atom's periodic image may be nearer to the guest than the place that is shown.", "unit_cell_ang": [[5.389, 0.0, 0.0], [0.0, 5.389, 0.0], [0.0, 0.0, 5.389]], "supercell_ang": [[0.0, -10.778, 0.0], [-10.778, 0.0, 0.0], [0.0, 0.0, -10.778]], "atoms": ["Al 0.00 0.00 0.00 → -0.89 1.36 1.35", "Zn -1.39 -1.39 -1.40 → 0.55 -0.08 -0.09", "S 1.78 -1.11 -1.11 → 1.82 -1.33 -1.34", "S -1.11 -1.10 1.79 → -1.01 -1.12 1.48", "S -1.11 1.78 -1.11 → -1.01 1.49 -1.13", "S 1.43 1.42 1.42 → 1.59 1.50 1.49", "S -1.10 -1.10 -3.84 → -1.11 -1.13 -3.78", "Zn 0.52 -2.51 -2.51 → 0.23 -2.56 -2.56", "Zn -2.50 -2.50 0.51 → -2.48 -2.46 0.20", "Zn -2.51 0.51 -2.51 → -2.48 0.20 -2.46", "S -1.10 -3.83 -1.11 → -1.11 -3.78 -1.13", "S -3.84 -1.10 -1.11 → -3.83 -1.09 -1.10", "Zn -2.48 3.04 0.29 → -2.59 3.06 0.43", "Zn -2.48 0.30 3.04 → -2.59 0.43 3.06", "Zn 0.23 2.87 2.87 → 0.08 3.06 3.06", "S -1.09 4.32 1.61 → -1.13 4.48 1.61", "S -1.09 1.62 4.32 → -1.13 1.62 4.47", "S -3.77 1.61 1.61 → -4.02 1.61 1.61"]}, "run_times": ["r²SCAN single point, in the DFT code, 2 runs (65 atoms): 21 to 23 s each on 16 vCPUs (AMD EPYC).", "HSE06 single point, in the DFT code, 2 runs (65 atoms): 117 to 119 s each on 16 vCPUs (AMD EPYC).", "RPA+ single point on r²SCAN's orbitals, in the DFT code, 2 runs (65 atoms): 1,049 to 1,081 s each on 32 vCPUs (AMD EPYC).", "RPA+ single point on HSE06's orbitals, in the DFT code, 2 runs (65 atoms): 1,152 to 1,270 s each on 32 vCPUs (AMD EPYC)."]}